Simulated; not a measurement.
{"material": "amorphous Si₅₉H₂₉C₁₂ at 2.250 g/cm³", "nominal_atomic_percent": {"C": 12.0, "H": 29.0, "Si": 59.0}, "how_its_cells_were_made": "Learned potentials (NEPs) cooled 6 melts of about 124 atoms (starting temperature 2600 to 3200 K) at 6.2 to 28 K/ps, at the stated density. Of several coolings of each, the amorphous one of lowest energy was annealed by the learned potential PET-MAD. The amorphous ones were 6 from NEP89. VASP, in r²SCAN+rVV10 without spin, then relaxed each glass's atoms at 0 K. Springs hindered gas molecules from forming while it was hot. The density is an input. So fast a quench leaves far more dangling bonds than a real film has, and the composition may really crystallise or unmix.", "caution": "Some of these results are doubtful; see the notes after them.", "remarks": ["Some of these results are doubtful; see the notes after them."], "cell": "Number 1 of 6. One cell's values scatter about the glass's.", "atoms_in_the_cell": {"C": 15, "H": 36, "Si": 73}, "structure": {"method": "A learned potential's quench, last relaxed in r²SCAN+rVV10 by our DFT code.", "cubic_cell_side_angstrom": 11.871, "positions_angstrom": {"C": [[1.17, 3.11, 10.94], [2.84, 3.92, 8.6], [9.55, 0.99, 6.71], [9.24, 0.15, 4.47], [9.26, 1.45, 5.25], [3.14, 0.5, 10.65], [6.72, 1.24, 5.35], [5.47, 0.57, 8.46], [2.49, 1.07, 7.82], [0.41, 11.26, 3.54], [7.89, 2.2, 4.97], [11.78, 0.71, 10.47], [10.81, 0.69, 11.68], [11.02, 0.8, 7.01], [4.03, 3.19, 9.25]], "H": [[9.38, 0.29, 3.39], [9.42, 11.32, 9.82], [3.63, 2.85, 5.75], [4.09, 10.5, 4.96], [9.04, 0.01, 6.84], [0.06, 10.53, 6.19], [0.41, 0.44, 3.85], [2.18, 0.03, 7.72], [11.16, 2.36, 2.52], [11.15, 0.01, 7.74], [11.59, 0.54, 6.12], [11.42, 1.4, 9.7], [10.96, 3.54, 6.15], [11.33, 0.52, 0.76], [0.16, 3.12, 11.37], [0.62, 10.64, 8.15], [1.44, 0.98, 0.73], [3.73, 10.9, 6.98], [10.07, 2.09, 4.92], [9.03, 3.5, 2.97], [2.48, 1.76, 2.41], [10.0, 11.33, 4.83], [11.3, 11.01, 3.12], [11.82, 11.61, 9.98], [2.38, 0.39, 4.93], [1.6, 1.63, 8.11], [2.79, 1.42, 6.84], [2.7, 3.57, 7.58], [1.13, 11.15, 2.73], [1.07, 2.18, 5.69], [1.84, 6.59, 10.39], [11.45, 1.71, 7.42], [3.13, 4.98, 8.5], [4.69, 2.58, 3.88], [5.94, 0.84, 2.83], [0.17, 3.09, 8.39]], "Si": [[5.28, 7.59, 3.5], [7.19, 9.66, 9.65], [7.41, 4.25, 9.51], [7.48, 8.35, 7.71], [10.43, 6.12, 7.63], [7.8, 2.68, 3.14], [5.03, 10.81, 7.69], [9.82, 11.02, 11.23], [11.29, 9.18, 10.72], [4.07, 7.35, 8.92], [1.73, 6.99, 4.34], [10.93, 5.36, 10.61], [0.82, 5.9, 7.88], [9.76, 8.56, 7.6], [6.88, 6.13, 10.86], [1.67, 5.23, 5.81], [1.03, 3.96, 9.25], [6.57, 9.88, 6.25], [3.56, 11.68, 4.25], [5.35, 9.36, 2.01], [9.62, 2.17, 0.01], [2.55, 8.68, 5.76], [3.62, 10.94, 2.06], [10.06, 7.41, 9.89], [8.2, 2.07, 10.09], [2.23, 4.13, 0.19], [7.38, 5.14, 0.99], [8.82, 5.7, 4.26], [9.89, 7.24, 5.66], [10.78, 7.67, 2.22], [4.74, 9.47, 9.57], [2.82, 10.52, 10.46], [3.34, 6.63, 2.68], [3.83, 1.31, 9.09], [7.49, 11.36, 4.76], [7.43, 10.14, 2.64], [1.99, 7.9, 7.95], [7.34, 6.67, 2.77], [5.6, 3.57, 8.23], [6.76, 0.18, 9.78], [5.87, 10.75, 11.49], [7.7, 1.57, 1.11], [4.31, 3.9, 10.98], [8.16, 8.07, 11.13], [4.03, 7.72, 0.75], [9.66, 4.5, 0.54], [5.57, 2.4, 0.45], [1.06, 6.17, 11.61], [7.8, 4.09, 5.64], [5.31, 1.26, 4.12], [1.52, 1.31, 11.15], [7.88, 11.21, 0.68], [8.69, 2.1, 7.89], [10.51, 5.34, 2.56], [8.58, 8.31, 1.71], [5.63, 7.0, 7.24], [1.09, 9.67, 9.16], [6.44, 1.65, 7.24], [11.57, 8.08, 4.32], [4.61, 6.24, 10.87], [5.72, 4.9, 6.4], [4.9, 8.43, 5.58], [3.91, 4.49, 3.15], [5.94, 3.78, 2.23], [2.2, 3.23, 2.3], [3.74, 4.3, 5.43], [8.87, 4.41, 7.7], [0.04, 3.54, 3.09], [0.5, 8.22, 0.66], [4.28, 0.47, 0.29], [0.71, 10.04, 4.96], [0.34, 3.43, 5.34], [2.46, 9.46, 0.68]]}}, "density": {"method": "It's an input.", "g_per_cm3": 2.25}, "pressure": {"method": "The static pressure at that density, in r²SCAN+rVV10 by our DFT code.", "known_error": "It was within 1.5 GPa of VASP's in 19 films. It depends on the quench, and isn't a prediction of a deposited film's stress.", "gpa": 4.8}, "thermal_conductivity": {"method": "Calculated by the harmonic theory of Allen and Feldman, in r²SCAN+rVV10 without spin, by our plane-wave PAW DFT code. That relaxed the cell's atoms again at its volume, to 0.003 eV/Å, and found its force constants by perturbation theory, at 500 eV and the k-point (¼, ¼, ¼). They were interpolated to 4×4×4 wavevectors, with the long-ranged forces of the Born charges. A mode's diffusivity sums its couplings to the others by the heat flux, and we gave that sum's delta function a Gaussian's standard deviation of 1.2 meV, which is four spacings of the lower half of the modes. The modes have Bose–Einstein statistics, and the structure is frozen at every temperature. Anharmonicity, the long free paths of sound waves, any electrons' heat and a film's interfaces are left out.", "known_error": "It failed its check, and can read far too low. For 17 films of silicon nitride, silicon and carbon at room temperature, it gave a median 0.7 of the measured value, and 0.4 to 1.0 for eight in ten. It told them apart no better than one constant does. Hydrogenated silicon came out at a third of the measured value, and a bulk diamond-like carbon at under a tenth. Three carbon films read 0.8 to 1.5 at room temperature, and 0.4 to 0.9 at 100 K.", "cautions": ["Some of these results are doubtful; see the notes after them."], "at_300_k_w_per_m_k": 0.616, "along_x_y_and_z_at_300_k_w_per_m_k": [0.616, 0.638, 0.593], "by_temperature_w_per_m_k": {"100 K": 0.36, "150 K": 0.475, "200 K": 0.544, "250 K": 0.588, "300 K": 0.616, "400 K": 0.648, "500 K": 0.665, "600 K": 0.674}, "notes_on_the_results": {"cautions": ["In this cell, halving or doubling the Gaussian changes the value at 100 K by 11%."]}}, "dielectric_response": {"method": "Perturbation theory in r²SCAN+rVV10 by our DFT code, on a shifted 2×2×2 mesh, with the ions' part from the harmonic modes at Γ. One soft mode can dominate that part in a cell.", "known_error": "These weren't checked against measurements, and defect levels in a quenched cell's gap can inflate them. In 16 cells the electronic constant was a median 7% above that of a method in VASP, and the static one 11%.", "electronic_dielectric_constant": 13.3, "static_dielectric_constant": 15.1, "mean_born_charges_e": {"C": -1.37, "H": -0.31, "Si": 0.43}}, "notes_on_the_results": {"caution": ["Some or all of this glass's cells have partly unmixed, into domains about as wide as a cell. So the values can depend on the cell's size, and needn't be a uniform glass's."], "remarks": ["The cells together hold free molecules, which a real film might lose: 1 C3H8, 2 CH4."]}, "run_times": ["r²SCAN+rVV10 relaxation, perturbation theory with a field and Allen–Feldman sums in our DFT code (124 atoms): 1,591 s on 16 vCPUs (AMD EPYC)."]}